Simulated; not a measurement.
{"formula": "Zr3Ge", "space_group": "I-4", "property": "plasma frequency and Fermi velocity", "method": {"name": "r²SCAN", "program": "The DFT code and BoltzTraP2 26.3.1", "known_error": "In our tests on 28 metals, its plasma frequencies missed the measured ones by 13% in the median and were mostly too high, most of all in the magnets Fe and FeSn, at 1.7 and 2.6 times the measured."}, "notes": ["BoltzTraP2 interpolated the bands from 644 irreducible k-points. The sums over the Fermi surface are at 300 K, without spin–orbit coupling. The plasma frequency is Drude's, unscreened. All electrons are taken to have one mean free path λ, which isn't calculated. Correlations that make electrons heavier are left out."], "values": {"plasma_frequency_eV": 1.55, "rms_fermi_velocity_1e5_m_per_s": 1.36, "resistivity_times_mean_free_path_1e-16_ohm_m2": 30.5, "lowest_plasma_frequency_eV": 1.39, "highest_plasma_frequency_eV": 1.82, "resistivity_times_mean_free_path_along_best_axis_1e-16_ohm_m2": 24.1, "resistivity_times_mean_free_path_along_worst_axis_1e-16_ohm_m2": 35.1}, "structure": {"cell": {"a": 11.13, "c": 5.467}, "sites": [["Zr", "8g", 0.0292, 0.1384, 0.2291], ["Zr", "8g", 0.0812, 0.6082, 0.019], ["Zr", "8g", 0.1805, 0.7159, 0.4991], ["Ge", "8g", 0.0407, 0.2059, 0.7206]], "relaxed_in": "r²SCAN", "starting_structure": "a calculated one from the Alexandria database"}, "ground_state": {"method": "r²SCAN", "program": "dft", "energy_above_hull_meV_per_atom": 25, "magnetic_order": "none"}, "notes_on_the_results": {"notes": ["The plasma frequency is 1.39 eV in the ab plane and 1.82 along c, with a root mean square of 1.55. On their own k-mesh, these sums have 1.05 states per eV and atom at the Fermi level.", "The resistivity times λ is 35.1 × 10⁻¹⁶ Ω m² in the ab plane and 24.1 along c, with a harmonic mean of 30.5.", "The remaining notes are on the crystal's structure and ground state.", "Another structure of this formula, one from the Materials Project in space group P4_2/n, lies 17 meV per atom below the crystal."]}, "run_times": {"this_property": ["r²SCAN single point with band energies, 7 runs (16 atoms, 160 k-points): from 23 s (bands at 50 k-points) to 1.8 min (bands at 644 k-points) on 16 vCPUs (AMD EPYC), summing to 7.4 min.", "BoltzTraP2, band interpolation and Boltzmann transport, 4 runs (16 atoms, 11 bands): from 3 s (50 irreducible k-points) to 5 s (644 irreducible k-points) on 4 vCPUs (Intel Xeon), summing to 15 s.", "Together these used 2.0 vCPU-hours."]}}